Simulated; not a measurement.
{"formula": "Mg3HgSe4", "space_group": "P-43m", "property": "point defect", "of": {"defect": "interstitial H"}, "method": {"name": "r²SCAN+rVV10 supercell at one k-point, searched from several starting structures in PBEsol, corrected for its size, and set against HSE06's band edges", "program": "VASP 6.6.1, with our DFT code for the band edges and the permittivity, and pydefect 0.10.1 for the correction", "known_error": "Hydrogen's levels were 0.07 eV from measured ones on average in eight semiconductors; formation energies were 0.5 eV off for Schottky and Frenkel pairs, nearly all in halides, and a like calculation of neutral oxygen vacancies was 0.8 eV off."}, "notes": ["Charges from +1 to −1 were calculated, in a supercell of 48 atoms whose images lie 10.4 Å apart. There, at one mean-value k-point, away from Γ, VASP relaxed ten defect structures with PBEsol, and then, with r²SCAN+rVV10, the best at each charge that the defect held. A relaxation stops, often at its first step in the second functional, once it is predicted to gain under 4 meV more in the first or 8 meV in the second, and that gain is counted. One that runs out of steps may have up to 50 meV left. The size correction (after Kumagai and Oba) uses a static permittivity of 9.2.", "H₂ is taken as no richer than at 1000 K and 1 bar, and all else is at 0 K.", "Only its likeliest places were calculated, so a lower one may have been missed. Only the nearest neighbours are listed, so longer bonds may be left out.", "The remaining notes are on the crystal's structure and ground state.", "The gap in r²SCAN+rVV10 is typically 20 to 30% too narrow, by our tests.", "With spin–orbit coupling a gap in r²SCAN+rVV10 is usually too narrow, so it needn't be nearer the real one than the gap without."], "caution": "Some of these results are doubtful; see the notes after them.", "structure": {"cell": {"a": 5.979}, "sites": [["Mg", "3c", 0, 0.5, 0.5], ["Hg", "1a", 0, 0, 0], ["Se", "4e", 0.2575, 0.2575, 0.2575]], "relaxed_in": "r²SCAN+rVV10", "starting_structure": "a calculated one, made by putting other elements into a structure from the Materials Project or the Crystallography Open Database and relaxing it with the learned potential PET-OMat"}, "values": {"host_band_gap_eV": 2.33, "stable_charges": [1, -1], "transition_levels": [{"charges": "+1/-1", "above_valence_band_eV": 1.87, "below_conduction_band_eV": 0.46}], "formation_energy_with_fermi_level_at_valence_band_top_eV": {"+1": 0.07, "-1": 3.81}, "formation_energy_with_fermi_level_in_mid_gap_eV": 1.24, "growth_for_these_energies": {"favours_the_defect": "most", "chemical_potentials_from_elements_at_0_K_eV": {"H": -0.71}, "in_equilibrium_with": ["H₂ gas at 1000 K and 1 bar"]}}, "ground_state": {"method": "r²SCAN+rVV10", "program": "our DFT code", "energy_above_hull_meV_per_atom": 31, "magnetic_order": "none"}, "notes_on_the_results": {"notes": ["Aligned by the mean electrostatic potential, HSE06's valence-band top lies 0.31 eV below r²SCAN+rVV10's, and its conduction-band bottom 0.19 eV above r²SCAN+rVV10's, whose gap is 1.83 eV with the supercell's settings. These values leave out spin–orbit coupling, which narrows the ground state's gap by 0.12 eV. Unless it is said below, a deep level stays put while those edges move, so its depth changes by that edge's shift.", "The level (+1/−1) takes more than one electron at once (negative U), and there the charge 0 lies 0.29 eV higher with its electron self-trapped (and its self-interaction taken out).", "At a charge of +1, it has 1 Se at 1.49 Å, and one Hg atom has moved 0.8 Å away from it. At a charge of −1, it has 3 Mg at 2.00 Å.", "The following capture's numbers are only for information, and aren't settled, since one of its two states is never stable. At a charge of 0 the defect can capture a hole from the valence-band top, which frees 2.16 eV. The atoms then move, by 6.9 amu^½ Å in mass-weighted distance, and give 0.71 eV to phonons, so the emission peaks at 1.45 eV. Of that relaxation, 0.13 eV is the correction for the cell's size, mostly for the ions' polarisation beyond it. The motion and its forces are only those within the cell. By the forces that set off that motion, the phonons' mean energy is 106 meV, and so the Huang–Rhys factor is 6.7. That makes the band 0.64 eV wide at half its height in the cold, and 0.66 eV at 300 K. The two states' parabolas cross 0.75 eV up, which is the classical barrier to capture without light. Any error in HSE06's gap passes into these energies. This capture is at the level (+1/0), 2.16 eV above the valence-band top and 0.17 eV below the conduction-band bottom. That isn't among the levels above, since the state at a charge of 0 misses being stable by 0.29 eV where it comes nearest. In that state the electron traps itself. 30% of its orbital is on one Hg, with 53% in all on four Se nearby. The Hg's 3 bonds to Se, of 2.59 Å, lengthen by 0.14 Å. The Hg moves 0.53 Å relative to those neighbours.", "With the Fermi level at the valence-band top, the formation energy is 2.23 eV at a charge of 0. By these runs that charge is never stable.", "Another form of this crystal is 1 meV per atom lower, so this one may be unstable to a distortion that this supercell can't hold."]}, "run_times": {"this_property": ["Our DFT code, r²SCAN single point, 2 runs (8 atoms): 7 s (54 k-points) and 8 s (256 k-points) on 4 vCPUs.", "Our DFT code, r²SCAN single point with band energies, 2 runs (8 atoms, 54 k-points): 6 s (bands at 2 k-points) and 9 s (bands at 19 k-points) on 4 vCPUs.", "Our DFT code, HSE06 single point (8 atoms, 54 k-points): 16 s on 16 vCPUs (AMD EPYC).", "Our DFT code, r²SCAN single point with band energies (8 atoms, 5×5×5 k-mesh, bands at 4 k-points): 8 s on 4 vCPUs (Intel Xeon 6975P-C).", "Our DFT code, r²SCAN DFPT Γ-point phonons, permittivity and Born charges with their ground state (8 atoms, 5×5×5 k-mesh, further k-points of its own for the field's response): 93 s on 4 vCPUs (Intel Xeon 6975P-C).", "pydefect, finite-size charge corrections, 16 runs: 3 to 4 s each on 4 vCPUs (AMD EPYC), summing to 49 s.", "Its runs, timed or not, include those on the perfect crystal, and any on an element, but not those behind its hull of competing phases."]}}